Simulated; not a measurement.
{"series": "Knocking Hf, kicked with any ligands of its own, off amorphous HfO₂ with 6.7 OH per nm², along the normal, after a modification (4 in the cell, or 3.3 per nm²)", "what_changes": "the modifier, and with it the site", "about": "These values are gathered from the members' own records, and the series may have further members that aren't given here. A pair of members is compared in the methods that have both. The methods disagree on it if two put it in opposite orders, each by more than any stated margin, and it's otherwise too close to tell if one is within that margin. Signs are counted likewise. A percentage is null where the mean size is within the margin. Agreement between methods doesn't show that they're right.", "quantities": [{"quantity": "the least kick that takes it off, in eV", "methods_and_checks": ["Molecular dynamics in r²SCAN in VASP, on few k-points, with each threshold found to within 3%. Where surfaces are compared, each has one site, chosen for its few bonds to the host, and beside a foreign atom if any is. It needn't be the easiest site. A group's atoms all get the same velocity, and the threshold for a recoil of just one of them could be quite different. A sample was searched again in other functionals. Three thresholds in r²SCAN were checked against electron-beam damage. A threshold's largest part is the energy to free an atom, which was checked by 24 elements' cohesive energies, without zero-point or spin–orbit terms. In r²SCAN those are a mean of 0.36 eV (6%) off, and the differences between elements 0.51 eV (25%), of which 94% have the right sign. The three thresholds meet the marks that were set beforehand, and those differences miss theirs, of 20%. Neither check has a surface of this sort, so it's unchecked."], "members": [{"member": "OH replaced by Br: Hf from atom 82, with 7 bonds to Br and O", "note": "HfBrO(OH) leaves. It probably has to squeeze past another atom. Its own record lists doubts.", "r²SCAN": 21.4}, {"member": "OH replaced by Cl: Hf from atom 80, with 7 bonds to Cl and O", "note": "HfCl₂(OH)₂ leaves. Its own record lists doubts."}, {"member": "OH replaced by F: HfF from atom 83, with 5 bonds to F and O", "note": "HfF(OH)₂ leaves. After a weaker kick it comes back while moving fast sideways, and might then bounce off.", "r²SCAN": 19.8}, {"member": "added HCl: HfCl(OH₂) from atom 63, with 5 bonds to O", "note": "HfCl(OH)₃ leaves. Its own record lists doubts.", "r²SCAN": 11.1}, {"member": "added HF: HfF(OH₂) from atom 63, with 5 bonds to F and O", "note": "HfF₂(OH)₂(OH₂) leaves. Its own record lists doubts.", "r²SCAN": 8.72}]}, {"quantity": "the frozen removal energy, in eV", "methods_and_checks": ["In VASP, on few k-points. The energy to take the kicked atoms far away with every atom frozen, theirs and the slab's, as single points on the r²SCAN structure. The slab and the free atoms are each neutral, and each the lowest that a few starting spins led to. The other methods start from r²SCAN's electronic states, and only rVV10 has long-range dispersion. Nothing relaxes, so it's more than a desorption energy. It can't be measured."], "members": [{"member": "OH replaced by Br: Hf from atom 82, with 7 bonds to Br and O", "note": "Its own record lists doubts.", "r²SCAN": 23.61, "r²SCAN+rVV10": 23.93, "PBEsol": 23.39, "RPBE": 21.04, "HSE06": 23.89}, {"member": "OH replaced by Cl: Hf from atom 80, with 7 bonds to Cl and O", "note": "Its own record lists doubts.", "r²SCAN": 24.22, "r²SCAN+rVV10": 24.53, "PBEsol": 23.99, "RPBE": 21.65, "HSE06": 24.44}, {"member": "OH replaced by F: HfF from atom 83, with 5 bonds to F and O", "r²SCAN": 20.23, "r²SCAN+rVV10": 20.5, "PBEsol": 20.11, "RPBE": 18.07, "HSE06": 20.17}, {"member": "added HCl: HfCl(OH₂) from atom 63, with 5 bonds to O", "note": "Its own record lists doubts.", "r²SCAN": 20.05, "r²SCAN+rVV10": 20.47, "PBEsol": 19.82, "RPBE": 17.5, "HSE06": 20.22}, {"member": "added HF: HfF(OH₂) from atom 63, with 5 bonds to F and O", "note": "Its own record lists doubts.", "r²SCAN": 20.46, "r²SCAN+rVV10": 20.84, "PBEsol": 19.99, "RPBE": 17.74, "HSE06": 20.64}], "agreement": {"margin": 0.1, "all methods": {"on_each_member's_sign": {"agree": 5, "disagree": 0}, "on_each_pair's_order": {"agree": 8, "disagree": 1, "too_close_to_tell": 1}}, "r²SCAN+rVV10 against r²SCAN": {"on_each_member's_sign": {"agree": 5, "disagree": 0}, "on_each_pair's_order": {"agree": 9, "disagree": 0, "too_close_to_tell": 1}, "mean_difference": 0.34, "mean_absolute_difference_as_percent_of_the_mean_size": 1.6, "mean_absolute_difference_in_changes_between_members_as_percent_of_their_mean_size": 3.2}, "PBEsol against r²SCAN": {"on_each_member's_sign": {"agree": 5, "disagree": 0}, "on_each_pair's_order": {"agree": 9, "disagree": 1}, "mean_difference": -0.254, "mean_absolute_difference_as_percent_of_the_mean_size": 1.2, "mean_absolute_difference_in_changes_between_members_as_percent_of_their_mean_size": 6.1}, "RPBE against r²SCAN": {"on_each_member's_sign": {"agree": 5, "disagree": 0}, "on_each_pair's_order": {"agree": 9, "disagree": 1}, "mean_difference": -2.51, "mean_absolute_difference_as_percent_of_the_mean_size": 11.6, "mean_absolute_difference_in_changes_between_members_as_percent_of_their_mean_size": 9.7}, "HSE06 against r²SCAN": {"on_each_member's_sign": {"agree": 5, "disagree": 0}, "on_each_pair's_order": {"agree": 9, "disagree": 0, "too_close_to_tell": 1}, "mean_difference": 0.158, "mean_absolute_difference_as_percent_of_the_mean_size": 0.8, "mean_absolute_difference_in_changes_between_members_as_percent_of_their_mean_size": 6.2}}}]}